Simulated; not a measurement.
{"film": "amorphous In–Ga–Zn oxide (In:Ga:Zn = 10:1:1)", "defect": "one added F", "series": "Added F atoms in amorphous In–Ga–Zn oxide (In:Ga:Zn = 10:1:1), from site to site", "method": "Plane-wave PAW DFT in our DFT code, at the one k-point (¼, ¼, ¼) and at the film's own fixed lattice. r²SCAN found the structures, with the middle of a smooth cutoff at 330 eV in the searches and then at 540 eV. HSE06, DD-PBE0 and HISS are single points at those structures, at 510 eV. DD-PBE0 has 1/ε∞ = 0.25 of exact exchange, by the film's calculated ε∞, and HISS is a double range-separated hybrid. An even number of electrons was relaxed without spin, and then tested for a lower magnetic state in r²SCAN, but not in the hybrids. \"HSE06, relaxed\" is no single point, but has each structure converged again in HSE06. At each charge DFT relaxed starting structures about the site. Where a first round of those gave a form of the wanted sort, with an even number of electrons, a learned potential proposed more. The lowest form of that sort was taken, which needn't be the lowest in the cell. Where hops were searched, it then settled, step by step, into any lower minimum that it reaches with its charge kept, either over less than 0.2 eV or, if that minimum is no hop away, by a way no higher than its lowest hop. The film wasn't annealed about it. Only the ion F⁻ was searched, between the film's atoms or in the place of an O that it pushes out. The first starts lay within about 3.5 Å of the chosen O, and were followed wherever they relaxed to. A formation energy has the Fermi level at the same method's conduction edge, counts F from ½F₂ at rest, and has Kumagai and Oba's correction for a charge's images. The edges are from a 2×2×2 mesh through Γ. Electrons that spread over more than a quarter of the atoms are the band's, and give no value. Atoms' charges and spins, lengths and harmonic wavenumbers are r²SCAN's, the last with all but the defect's own atoms held. A free energy adds the ideal gases, those atoms' modes and an O₂'s spin states, less the chosen O's three modes for each O of the film that those atoms include or replace, and no other change in the film's vibrations or edges. To see whether the glass itself had relaxed, each of r²SCAN's forms was undone and relaxed, which can miss a gain. A form one hop away wasn't, and may include one. It's the end of a hop that was recorded, and others may end lower. In, Ga and Zn count as bonded to O, F or N within 2.65, 2.35 and 2.5 Å, and to Cl within 0.35 more. Two anions are bonded within 2.1 Å, or 2.3 with Cl. A metal's count of O leaves out an added O₂. Its bond to O is broken or made if it passes that length by 0.15 Å on both sides. Coordinates are in Å from the middle of the defect's anions, or from the O that has most of a lone hole, as are a form's distances to the chosen site and to other forms. The film's change leaves out any atom that is added or taken out, with its bonds.", "film's_making": "The film is modelled by 7 cubic, periodic and stoichiometric cells of 177 atoms, with no surface and no hydrogen of their own. A learned potential cooled each from a melt, at 30 K/ps from 1,900 to 700 K, at no pressure. Most compositions were cooled more slowly, but those like this one then tend to crystallise. 1 more of this film's cells was dropped for beginning to crystallise. r²SCAN relaxed the cells to zero pressure, though a cube keeps a shear stress of about 1 GPa, and aged them: it put a vacancy (neutral, and +2) or a proton at each O, or a hydride beside each metal atom, relaxed, undid that and relaxed again, and kept any form that was over 0.04 eV lower with no O–O or metal–metal bond. A wider search can still find lower ones. A sputtered or ALD film isn't made so, and its structure may differ.", "known_errors": "At 30 sites of ten such defects in three compositions, r²SCAN's search was repeated with up to twice the starts and other random shakes. Of their 55 forms, 51 kept their energy within 0.05 eV. The other four differed by 0.3 to 0.5 eV (20 to 35% of r²SCAN's mean gap), two each way, so a search can miss a lower form. In cells four times as large, relaxed again in r²SCAN at the lower cutoff and with no new search, 55 formation energies moved by 0.13 eV, and 39 levels by 0.12 (root mean squares; both about 9% of that gap). Those of charged added O, of two holes and of two trapped electrons moved by up to 0.5. At the same structures, 16 r²SCAN levels differed in VASP by 0.04 eV, and 47 formation energies by 0.08 (root mean squares; 3 and 6% of that gap).", "lab_check": "No energy or level of this defect in an amorphous film was compared with a measurement, so those and their trends with composition are unchecked. In crystals, the enthalpies of making ZnF₂ and GaF₃ from their metals' oxides and F₂, with O₂ given off, were compared with measured ones, at 298 K and with r²SCAN's harmonic modes. HSE06's were 2.5% off (0.05 eV for each F; a root mean square), within our bar of 0.2 eV, r²SCAN's and DD-PBE0's 3%, and HISS's 6%. HSE06's gap of amorphous InGaZnO₄ is 21% under measured ones, and DD-PBE0's and HISS's are 8 to 9% over.", "cell": {"atoms": "In60 Ga6 Zn6 O105", "side_Å": 13.34, "film's_density_g/cm³": 6.57}, "site": "cell 1, site 130, an O that was chosen at random, apart from its cell's others", "cell's_gap_eV": {"r²SCAN": 1.03, "HSE06": 2.08, "DD-PBE0": 2.76, "HISS": 2.98, "HSE06, relaxed": 2.15}, "calculated_static_permittivity_in_the_correction": 14.6, "charges": [{"charge": "−1", "starting_structures": "45", "it_is": "a fluoride ion", "its_anions": [{"atom": "F", "its_metals_(and_how_many_O_each_has)": "Zn at 2.05 Å (4 O), In at 2.33 Å (5 O), In at 2.35 Å (5 O)", "Bader_charge_e": -0.81}], "from_the_chosen_site_Å": 3.81, "film's_change": {"furthest_move": "O by 1.89 Å", "move_over_0.5_Å": "4 O", "bonds_broken": "2 In–O", "bonds_made": "3 In–O"}, "atoms_within_3.5_Å_xyz": "F 0.00 0.00 0.00; Zn -0.99 1.52 0.96; In 1.91 -0.95 0.94; In 0.63 -1.12 -1.97; O 0.85 -2.43 -0.30; O 0.24 2.59 -0.29; O 2.42 -0.17 -1.04; O -1.61 -1.05 -2.18; O 0.07 1.29 2.67; In 2.25 1.94 -0.43; O -2.83 0.86 0.65; O 0.68 -1.83 2.46; O 2.83 0.99 1.36; In -2.98 0.44 -1.34; In -0.43 -3.16 1.22; In -0.15 2.37 -2.46; O -2.17 -2.63 0.36; O 0.33 0.50 -3.39", "its_own_atoms'_wavenumbers_cm⁻¹": [380, 214, 179], "formation_energy_eV": {"r²SCAN": -2.68, "HSE06": -2.57, "DD-PBE0": -2.89, "HISS": -3.22, "HSE06, relaxed": -2.6}, "of_which_the_images'_correction_in_r²SCAN_eV": 0.04, "to_add_for_a_free_energy_eV": {"against": "1 bar of F₂", "100 °C": 0.31}}], "note_on_the_runs": "A run of rough relaxations has up to four, with the time of all and the steps of the longest.", "run_times": ["rough r²SCAN relaxations of a search, in our DFT code, 14 runs (177 to 178 atoms): 70 to 943 s each on 4 vCPUs (AMD EPYC, Intel Xeon).", "relaxations with a learned potential, and not DFT (178 atoms): 8 s on one shared H100.", "r²SCAN relaxation and single point, in our DFT code (178 atoms): 546 s on 8 vCPUs (AMD EPYC 9755).", "single points in HSE06, DD-PBE0, HISS, with the search for lower states, in our DFT code (178 atoms): 57 s on one H100.", "HSE06 relaxation and single point, in our DFT code (178 atoms): 37 s on one H100.", "r²SCAN force constants by finite differences, in our DFT code, 2 runs (177 to 178 atoms): 342 to 585 s each on 8 vCPUs (AMD EPYC, AMD EPYC 9755).", "the molecule F₂ in each method, with its modes, in our DFT code (2 atoms): 194 s on 8 vCPUs (AMD EPYC 9755).", "rough r²SCAN relaxations of a search, in our DFT code (177 atoms): 66 s on 8 vCPUs (AMD EPYC).", "r²SCAN relaxation and single point, in our DFT code (177 atoms): 14 s on one H200.", "single points in HSE06, DD-PBE0, HISS, with the search for lower states, in our DFT code (177 atoms): 46 s on one H200.", "HSE06 relaxation and single point, in our DFT code (177 atoms): 21 s on one H200.", "single points in r²SCAN, HSE06, DD-PBE0, HISS, with the search for lower states, in our DFT code (177 atoms): 138 s on one H200.", "single points in HSE06, with the search for lower states, in our DFT code (177 atoms): 45 s on one H200."]}